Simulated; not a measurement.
{"title": "SiHCl(g) + H* → SiH₂Cl*, at a surface Si atom on H-covered 4H-SiC(11-20)", "sort": "insertion in a surface bond", "process": "epitaxy on 4H-SiC from the vapour, or its doping, pretreatment or contamination", "equation": "SiHCl(g) + H* → SiH₂Cl*", "surface": "H-covered 4H-SiC(11-20): the unreconstructed a-plane. Each dangling bond bears H. The site is a surface Si atom. In the equation, * marks a group on the surface.", "molecules": ["chlorosilylene"], "series": [{"series": "insertion in a surface bond, as the face changes (reaction: SiHCl(g) + H* → SiH₂Cl*; crystal: 4H-SiC; cover of the other sites: H)", "what_changes": "the face", "here": "(11-20), at a surface Si atom"}, {"series": "insertion in a surface bond, as the reaction changes (crystal: 4H-SiC; face: (11-20); cover of the other sites: H; at a surface Si atom)", "what_changes": "the reaction", "here": "SiHCl(g) + H* → SiH₂Cl*"}], "method": {"slab": "The slab has 5 atomic layers, and was built at the bulk's r²SCAN+rVV10 lattice constants. Its lowest layer is held, as is the underside's ending of H. The top's reconstruction and cover were chosen, and weren't tested against others. For this record DFT relaxed all but the 32 held atoms of the slab's 112 (Si₄₀C₄₀H₃₂), in a periodic cell of 10.65 by 10.07 Å at 90° (1.07 nm²) that is 22.5 Å high.", "dft": "Plane-wave PAW DFT in our DFT code, with a cutoff of 510 eV (around which the plane waves fade out), a 2×2 mesh of k-points shifted from Γ by 0.5 and 0.5 of a step, Gaussian smearing of 0.02 eV and a dipole correction. Each gas is one molecule in a box, at the same cutoff. Structures were converged on r²SCAN+rVV10's own forces, to 0.03 eV/Å unless a doubt says otherwise, by our optimiser, in which a learned potential only chooses the next point. Each energy is then a single point with a search for lower electronic states, magnetic ones included. The values in HSE06-D3(BJ), rev-vdW-DF2, RPBE and ωB97M-V are such single points on r²SCAN+rVV10's structures, and not those methods' own minima or saddles. RPBE has no dispersion term, so can put a state that dispersion binds, as it does a large adsorbed molecule, far too high.", "search": "Paths were searched with the potential PET-MAD (PET-MAD-S 1.6, learned from r²SCAN without spin), with D3(BJ) added. From 1 choice of reacting atoms it relaxed 112 poses with the bonds half made, tried to climb from 16 of them to saddles, and drove the bonds from 10 other starts, and found 23 paths, repeats included. 5 of the lowest paths were then tried in DFT. The record gives one that runs downhill from the gas if there is one, and otherwise the lowest, preferring those without side reactions. Each saddle has a negative curvature in DFT, and was followed down on both sides. A lower path, or another reaction altogether, may exist. Any barrier between the gas and the path's start wasn't searched for in DFT.", "clusters": "A value “on a cluster” is the slab's in ωB97M-V, plus the named method's less ωB97M-V's on C3H11ClSi2, which is cut from each structure around the reacting atoms, with H on its 7 cut bonds. A gas is its own cluster. Those runs are our DFT code's, all-electron and scalar-relativistic, with the functionals in x2c-TZVPPall with added diffuse functions, and with no counterpoise correction. CCSD(T) is on restricted Hartree–Fock orbitals, with a frozen core and frozen natural orbitals, in x2c-TZVPPall, and MP2 adds the step to x2c-QZVPPall with diffuse functions, without extrapolating. Whatever the cluster leaves out, such as most of a molecule's binding by dispersion, stays the hybrid's. As a test of the cut, the change from r²SCAN+rVV10 to ωB97M-V in the barrier differs by 0.01 eV between cluster and slab, or 4% of that value.", "zero_point_terms": "They are harmonic, from the vibrations of 10 atoms at and around the reacting bonds, with all the others held. Each is for r²SCAN+rVV10's own states, and needn't suit a method whose value is between others.", "warnings": "The optimiser's points go through the program's interface for dynamics, which can warn of a trajectory's energy whenever the search jumps to an unrelated structure. A real change of electronic state at a given structure shows against its single point, and is then listed as a doubt."}, "known_errors": ["This sort of step hasn't been checked against measurements. Where 17 of our saddles' energies from the gas were set against experiments, mostly for small molecules on silicon and metals, r²SCAN+rVV10 was off by 0.38 eV on average (70% of their mean size), and too low in 16. On the same structures the error was 0.30 eV (55%) in rev-vdW-DF2, 0.28 eV (51%) in RPBE.", "In 94 random steps of this kind, a second search with two to four times the tries found a path more than 0.1 eV lower, or one with no barrier, in 6, where barriers averaged 1.0 eV. Six slower ones hadn't ended, and neither search can find a mechanism that wasn't among its routes.", "On our structures, mostly of non-metals, VASP's single points repeated 133 of r²SCAN+rVV10's barriers to 0.008 eV on average (1% of their mean size), and 159 reaction energies to 0.012 eV (1%). A finer k-mesh moved such values by under 0.01 eV on average (under 1%), and by 0.17 eV at most.", "Energies are electronic ones, extrapolated to no smearing, with no zero-point, thermal or entropy terms and no spin–orbit coupling. They hold for this slab and coverage, and the slab's size wasn't varied for this case."], "reacting_bonds": {"site_and_mechanism": "the Si atom enters the Si–H bond", "bonds_to_form": ["Si113–Si9", "Si113–H111"], "bonds_to_break": ["Si9–H111"]}, "outcome": "One saddle was found on the path.", "values": [{"quantity": "barrier", "definition": "The energy of the saddle less that of the adsorbed complex. The path itself starts 0.04 eV above the latter, and no barrier between those two was calculated.", "eV": {"r²SCAN+rVV10": 0.29, "CCSD(T) on a cluster": 0.41, "HSE06-D3(BJ)": 0.34, "rev-vdW-DF2": 0.38, "RPBE": 0.45, "ωB97M-V": 0.46}, "agreement": "The slab's 4 methods with dispersion span 0.17 eV, or 59% of r²SCAN+rVV10's value.", "zero_point_term_to_add_eV": {"r²SCAN+rVV10": -0.01}}, {"quantity": "saddle's energy from the gas", "definition": "The energy of the saddle less that of the reactants apart. It's negative where the saddle lies below the gas's level.", "eV": {"r²SCAN+rVV10": -0.54, "CCSD(T) on a cluster": -0.22, "HSE06-D3(BJ)": -0.63, "rev-vdW-DF2": -0.36, "RPBE": 0.24, "ωB97M-V": -0.22}, "agreement": "The slab's 4 methods with dispersion agree on the sign, and span 0.41 eV, or 76% of r²SCAN+rVV10's value. RPBE, without dispersion, has the opposite sign to r²SCAN+rVV10.", "zero_point_term_to_add_eV": {"r²SCAN+rVV10": 0.04}}, {"quantity": "reverse barrier", "definition": "The energy of the saddle less that of the path's end.", "eV": {"r²SCAN+rVV10": 1.63, "CCSD(T) on a cluster": 1.77, "HSE06-D3(BJ)": 1.66, "rev-vdW-DF2": 1.55, "RPBE": 1.61, "ωB97M-V": 1.69}, "agreement": "The slab's 4 methods with dispersion span 0.14 eV, or 9% of r²SCAN+rVV10's value.", "zero_point_term_to_add_eV": {"r²SCAN+rVV10": -0.05}}, {"quantity": "adsorption energy", "definition": "The energy of the adsorbed complex less that of the reactants apart. It's negative where the gas binds, before it reacts. Only places near the reacting sites were searched.", "eV": {"r²SCAN+rVV10": -0.82, "CCSD(T) on a cluster": -0.63, "HSE06-D3(BJ)": -0.97, "rev-vdW-DF2": -0.73, "RPBE": -0.21, "ωB97M-V": -0.67}, "agreement": "The slab's 4 methods with dispersion agree on the sign, and span 0.30 eV, or 37% of r²SCAN+rVV10's value. RPBE, without dispersion, has the same sign as r²SCAN+rVV10.", "zero_point_term_to_add_eV": {"r²SCAN+rVV10": 0.05}}, {"quantity": "reaction energy", "definition": "The energy of the path's end less that of the reactants apart. It's negative where the step releases energy. The product is the minimum in which this path ends, and may not be the lowest.", "eV": {"r²SCAN+rVV10": -2.17, "CCSD(T) on a cluster": -1.98, "HSE06-D3(BJ)": -2.29, "rev-vdW-DF2": -1.9, "RPBE": -1.37, "ωB97M-V": -1.91}, "agreement": "The slab's 4 methods with dispersion agree on the sign, and span 0.39 eV, or 18% of r²SCAN+rVV10's value. RPBE, without dispersion, has the same sign as r²SCAN+rVV10.", "zero_point_term_to_add_eV": {"r²SCAN+rVV10": 0.09}}], "rate_constants": {"about": "log₁₀ of rates in s⁻¹ over one saddle at one site, by harmonic transition-state theory. Each takes its method's energies, and r²SCAN+rVV10's quantum vibrations of the atoms that the zero-point terms cover, with those under 50 cm⁻¹ raised to that. The spread is that of the methods with dispersion. It isn't the whole error, since tunnelling, other paths, anharmonic motion and the other atoms' entropy are left out. None is given where a barrier is too low for the theory, or from a molecule that the method binds by under 3kT. They haven't been checked against measurements, and aren't rates of growth or etching.", "tables": [{"of": "From the gas over the saddle. It's for a free site and an ideal gas at 1 Torr, and holds while adsorbed molecules mostly desorb again. None is given where they would mostly fill the site.", "rates": [{"celsius": 1100, "log10_per_second": {"r²SCAN+rVV10": 3.2, "CCSD(T) on a cluster": 2.1, "HSE06-D3(BJ)": 3.6, "rev-vdW-DF2": 2.6, "RPBE": 0.4, "ωB97M-V": 2.1}, "spread_in_decades": 1.5}, {"celsius": 1350, "log10_per_second": {"r²SCAN+rVV10": 3.1, "CCSD(T) on a cluster": 2.1, "HSE06-D3(BJ)": 3.4, "rev-vdW-DF2": 2.5, "RPBE": 0.7, "ωB97M-V": 2.1}, "spread_in_decades": 1.3}, {"celsius": 1600, "log10_per_second": {"r²SCAN+rVV10": 3.0, "CCSD(T) on a cluster": 2.1, "HSE06-D3(BJ)": 3.2, "rev-vdW-DF2": 2.5, "RPBE": 0.9, "ωB97M-V": 2.1}, "spread_in_decades": 1.1}]}, {"of": "From the adsorbed complex over the saddle. The molecule can desorb instead, so this doesn't rank gases by how readily they react.", "rates": [{"celsius": 1100, "log10_per_second": {"r²SCAN+rVV10": 11.3, "CCSD(T) on a cluster": 10.8, "HSE06-D3(BJ)": 11.1, "rev-vdW-DF2": 11.0, "RPBE": null, "ωB97M-V": 10.7}, "spread_in_decades": 0.6}, {"celsius": 1350, "log10_per_second": {"r²SCAN+rVV10": 11.5, "CCSD(T) on a cluster": 11.1, "HSE06-D3(BJ)": 11.3, "rev-vdW-DF2": 11.2, "RPBE": null, "ωB97M-V": 10.9}, "spread_in_decades": 0.6}, {"celsius": 1600, "log10_per_second": {"r²SCAN+rVV10": 11.6, "CCSD(T) on a cluster": 11.2, "HSE06-D3(BJ)": 11.4, "rev-vdW-DF2": 11.3, "RPBE": null, "ωB97M-V": 11.1}, "spread_in_decades": 0.5}]}, {"of": "Backwards from the path's end over the saddle.", "rates": [{"celsius": 1100, "log10_per_second": {"r²SCAN+rVV10": 7.1, "CCSD(T) on a cluster": 6.6, "HSE06-D3(BJ)": 7.0, "rev-vdW-DF2": 7.5, "RPBE": 7.2, "ωB97M-V": 6.9}, "spread_in_decades": 0.9}, {"celsius": 1350, "log10_per_second": {"r²SCAN+rVV10": 8.1, "CCSD(T) on a cluster": 7.6, "HSE06-D3(BJ)": 8.0, "rev-vdW-DF2": 8.3, "RPBE": 8.1, "ωB97M-V": 7.9}, "spread_in_decades": 0.7}, {"celsius": 1600, "log10_per_second": {"r²SCAN+rVV10": 8.7, "CCSD(T) on a cluster": 8.4, "HSE06-D3(BJ)": 8.7, "rev-vdW-DF2": 9.0, "RPBE": 8.8, "ωB97M-V": 8.6}, "spread_in_decades": 0.6}]}]}, "states": {"about": "All of these are r²SCAN+rVV10's, unless a key names another method. An atom's number is its place in the cell, and a bonded neighbour is any atom within about 1.3 times the sum of the covalent radii, which at a saddle can be a mere contact. Energies count from the surface before the step, with any arriving gas far away. An imaginary wavenumber is from DFT's curvature along a direction that the optimiser's model gave, so its size is a lower limit. Stiff vibrations are the harmonic ones above 1300 cm⁻¹, of the atoms around the reacting bonds alone. A slab's gap and edges are those of the whole thin slab at its k-points, surface states and underside included, so they aren't the material's own. Those points omit Γ, so they can overstate even the slab's gap, and serve only to compare states. Where a molecule has no bound empty level, its LUMO is a state of its box. The dipole is the whole cell's, and is positive where its positive end is on top.", "in_order": [{"state": "the surface before the step", "is": "a minimum", "lengths_Å": {"Si9–H111": 1.49}, "stiff_vibrations_per_cm": [2159, 3021, 3039], "bonded_neighbours_Å": {"Si9": "H111 1.49, C8 1.87, C11 1.87, C23 1.88", "H111": "Si9 1.49"}, "bader_charges_e": {"Si9": 2.88, "H111": -0.71}, "gap_eV": {"r²SCAN+rVV10": 3.95, "HSE06-D3(BJ)": 4.53}, "band_edges_from_the_vacuum_eV": {"r²SCAN+rVV10": {"highest_filled": -5.6, "lowest_empty": -1.65}, "HSE06-D3(BJ)": {"highest_filled": -5.99, "lowest_empty": -1.46}}, "dipole_e_Å": 0.0}, {"state": "the arriving gas", "is": "a molecule of SiHCl", "stiff_vibrations_per_cm": [2000], "bonded_neighbours_Å": {"Si113": "H115 1.53, Cl114 2.08"}, "bader_charges_e": {"Si113": 1.45}, "homo_lumo_gap_eV": {"r²SCAN+rVV10": 2.43, "HSE06-D3(BJ)": 3.25}}, {"state": "the adsorbed complex", "is": "a minimum off the path, the lowest that was found with the gas whole, which may lie at another site", "energy_eV": -0.82, "lengths_Å": {"Si113–H111": 1.73, "Si113–Si9": 3.03}, "stiff_vibrations_per_cm": [1750, 1987, 3018, 3035], "bonded_neighbours_Å": {"Si9": "H111 1.58, C8 1.84, C11 1.85, C23 1.86", "H111": "Si9 1.58, Si113 1.73", "Si113": "H115 1.53, H111 1.73, Cl114 2.12"}, "bader_charges_e": {"Si9": 2.84, "H111": -0.74, "Si113": 1.48, "sum over the atoms from the gas": 0.01}, "gap_eV": {"r²SCAN+rVV10": 3.05, "HSE06-D3(BJ)": 3.73}, "dipole_e_Å": -0.42}, {"state": "the path's start", "is": "a minimum", "energy_eV": -0.78, "lengths_Å": {"Si113–Si9": 2.99, "Si113–H111": 1.79, "Si9–H111": 1.55}}, {"state": "the saddle", "is": "a saddle", "energy_eV": -0.54, "lengths_Å": {"Si113–Si9": 2.4, "Si113–H111": 1.61, "Si9–H111": 1.82}, "angles_deg": {"H111–Si9–Si113": 42, "Si9–H111–Si113": 89}, "imaginary_wavenumber_per_cm": 355, "stiff_vibrations_per_cm": [1768, 2155, 3021, 3041], "bonded_neighbours_Å": {"Si9": "H111 1.82, C8 1.86, C11 1.86, C23 1.89, Si113 2.40", "H111": "Si113 1.61, Si9 1.82", "Si113": "H115 1.49, H111 1.61, Cl114 2.10, Si9 2.40"}, "bader_charges_e": {"Si9": 2.7, "H111": -0.75, "Si113": 1.55, "sum over the atoms from the gas": 0.14}, "gap_eV": {"r²SCAN+rVV10": 3.33, "HSE06-D3(BJ)": 3.94}, "dipole_e_Å": -0.26}, {"state": "the path's end", "is": "a minimum", "energy_eV": -2.17, "lengths_Å": {"Si113–Si9": 2.37, "Si113–H111": 1.48, "Si9–H111": 3.21}, "stiff_vibrations_per_cm": [2179, 2218, 3012, 3021], "bonded_neighbours_Å": {"Si9": "C8 1.87, C11 1.88, C23 1.89, Si113 2.37", "H111": "Si113 1.48", "Si113": "H111 1.48, H115 1.49, Cl114 2.07, Si9 2.37"}, "bader_charges_e": {"Si9": 2.35, "H111": -0.68, "Si113": 1.91, "sum over the atoms from the gas": 0.45}, "gap_eV": {"r²SCAN+rVV10": 3.92, "HSE06-D3(BJ)": 4.53}, "dipole_e_Å": -0.2}]}, "structures": {"about": "Positions in Å of the reacting groups and the atoms that hold them, with the vacuum along +z. The slab is periodic in its plane, so two bonded atoms may be printed a cell apart. The minima and saddles are r²SCAN+rVV10's.", "the path's start": "C8 6.19 4.38 13.31; Si9 4.48 5.07 13.27; C11 4.46 6.92 13.33; C23 3.55 4.40 11.81; H111 3.70 4.56 14.52; Si113 4.07 4.90 16.23; Cl114 3.00 3.14 16.76; H115 2.84 5.79 16.07", "the saddle": "C8 6.21 4.38 13.28; Si9 4.50 5.08 13.37; C11 4.47 6.94 13.33; C23 3.56 4.41 11.87; H111 3.00 4.98 14.40; Si113 3.95 4.93 15.70; Cl114 3.01 3.30 16.62; H115 3.16 6.12 16.16", "the path's end": "C8 6.20 4.39 13.31; Si9 4.45 5.05 13.36; C11 4.46 6.93 13.32; C23 3.55 4.40 11.84; H111 2.78 5.87 15.98; Si113 3.82 4.86 15.63; Cl114 3.21 3.11 16.56; H115 5.08 5.28 16.30"}, "run_times": ["relaxations with the learned potential PET-MAD and D3(BJ) (112 atoms): 26 s on 8 vCPUs (AMD EPYC).", "search for the step's paths with the learned potential PET-MAD and D3(BJ) (115 atoms): 2,561 s on 16 vCPUs (AMD EPYC).", "r²SCAN+rVV10 relaxation in our DFT code, with the learned potential PET-MAD choosing the steps, 3 runs (112 to 115 atoms): 49 to 69 s each on 16 vCPUs (AMD EPYC, AMD EPYC 9755, Intel Xeon).", "r²SCAN+rVV10 single point in our DFT code, with a search for lower electronic states, 6 runs (112 to 115 atoms): 51 to 130 s each on 16 vCPUs (AMD EPYC, Intel Xeon, Intel Xeon 6975P-C).", "r²SCAN+rVV10 relaxation of a molecule in our DFT code, with the learned potential PET-MAD choosing the steps (3 atoms): 22 s on 8 vCPUs (Intel Xeon).", "r²SCAN+rVV10 single point of a molecule in our DFT code, with a search for lower electronic states (3 atoms): 26 s on 8 vCPUs (AMD EPYC).", "r²SCAN+rVV10 search for saddles and their ends in our DFT code, with the learned potential PET-MAD choosing the steps (115 atoms): 876 s on 16 vCPUs (AMD EPYC).", "rev-vdW-DF2 single point of a molecule in our DFT code, with a search for lower electronic states (3 atoms): 26 s on 8 vCPUs (AMD EPYC).", "RPBE single point of a molecule in our DFT code, with a search for lower electronic states (3 atoms): 14 s on 8 vCPUs (AMD EPYC).", "HSE06-D3(BJ) single point of a molecule in our DFT code, with a search for lower electronic states (3 atoms): 21 s on 8 vCPUs (AMD EPYC).", "ωB97M-V single point of a molecule in our DFT code, with a search for lower electronic states (3 atoms): 48 s on 8 vCPUs (AMD EPYC).", "rev-vdW-DF2 single point in our DFT code, with a search for lower electronic states (112 atoms): 41 s on 16 vCPUs (AMD EPYC).", "RPBE single point in our DFT code, with a search for lower electronic states (112 atoms): 38 s on 16 vCPUs (Intel Xeon).", "HSE06-D3(BJ) single point in our DFT code, with a search for lower electronic states (112 atoms): 478 s on 16 vCPUs (Intel Xeon).", "ωB97M-V single point in our DFT code, with a search for lower electronic states (112 atoms): 1,329 s on 16 vCPUs (Intel Xeon).", "rev-vdW-DF2 single points on 3 structures in our DFT code, with a search for lower electronic states (115 atoms): 246 s on 16 vCPUs (Intel Xeon).", "RPBE single points on 3 structures in our DFT code, with a search for lower electronic states (115 atoms): 211 s on 16 vCPUs (AMD EPYC 9755).", "HSE06-D3(BJ) single points on 3 structures in our DFT code, with a search for lower electronic states (115 atoms): 1,743 s on 16 vCPUs (AMD EPYC 9755).", "ωB97M-V single points on 3 structures in our DFT code, with a search for lower electronic states (115 atoms): 4,150 s on 16 vCPUs (Intel Xeon 6975P-C).", "r²SCAN+rVV10 force constants by finite differences in our DFT code, 4 runs (112 to 115 atoms): 358 to 512 s each on 16 vCPUs (AMD EPYC, Intel Xeon).", "r²SCAN+rVV10 force constants by finite differences in our DFT code (3 atoms): 46 s on 8 vCPUs (AMD EPYC).", "single points of a molecule or a capped cluster in HSE06-D3(BJ), ωB97M-V, r²SCAN+rVV10, in a triple-zeta basis, in our DFT code, 5 runs (3 to 17 atoms): 5 to 17 s each on 8 vCPUs (AMD EPYC, Intel Xeon).", "CCSD(T) of a molecule or a capped cluster in a triple-zeta basis, with MP2 in a quadruple-zeta one, in our DFT code, 2 runs (3 to 14 atoms): 7 to 57 s each on 8 vCPUs (AMD EPYC, Intel Xeon).", "CCSD(T) of a molecule or a capped cluster in a triple-zeta basis, with MP2 in a quadruple-zeta one, in our DFT code, 3 runs (17 atoms): 35 to 73 s each on 16 vCPUs (AMD EPYC, Intel Xeon)."]}